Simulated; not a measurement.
{"formula": "C15H8ClNO2", "space_group": "P-1", "property": "band gap under pressure", "method": {"name": "r²SCAN+rVV10, from cells of slightly less and more volume with the shape and atoms relaxed, at 0 K", "program": "dft", "known_error": "In our tests of r²SCAN on nine mostly stiff crystals without moments, the gap's dE/d ln V was on average 1.0 eV from the measured one and its dE/dP 7 meV per GPa, though a soft crystal's error per GPa can be many times that."}, "notes": ["Its molecules, chains or layers are only weakly bound to one another, so the modulus, and any slope per GPa, is rough.", "The remaining notes are on the crystal's structure and ground state.", "In a crystal of molecules, the gap in r²SCAN+rVV10 was typically 35 to 45% narrower than by G₀W₀ in our tests."], "caution": "Some of these results are doubtful; see the notes after them.", "values": {"gap_slope_with_pressure_meV_per_GPa": -37.9, "gap_slope_with_log_volume_eV": 0.48, "least_direct_gap_slope_with_log_volume_eV": 0.42, "hydrostatic_bulk_modulus_GPa": 12.5}, "structure": {"cell": {"a": 7.392, "b": 7.659, "c": 9.672, "alpha": 83.7, "beta": 84.61, "gamma": 87.49}, "sites": [["C", "2i", -0.0034, 0.48, 0.308], ["C", "2i", 0.0271, 0.4055, 0.8139], ["C", "2i", 0.028, 0.9903, 0.2884], ["C", "2i", 0.1185, 0.7583, 0.9679], ["C", "2i", 0.1176, 0.0737, 0.1689], ["C", "2i", 0.1298, 0.6399, 0.095], ["C", "2i", 0.1357, 0.8936, 0.3823], ["C", "2i", 0.1669, 0.4126, 0.3363], ["C", "2i", 0.2026, 0.3369, 0.8459], ["C", "2i", 0.2106, 0.2304, 0.9664], ["C", "2i", 0.3016, 0.5699, 0.1259], ["C", "2i", 0.3062, 0.0621, 0.1453], ["C", "2i", 0.3208, 0.456, 0.2446], ["C", "2i", 0.3241, 0.8864, 0.3565], ["C", "2i", 0.4163, 0.972, 0.2377], ["H", "2i", 0.1182, -0.0003, 0.6922], ["H", "2i", 0.0731, 0.8248, 0.477], ["H", "2i", 0.1222, 0.5554, 0.6215], ["H", "2i", 0.1825, 0.3234, 0.43], ["H", "2i", 0.3244, 0.3709, 0.7793], ["H", "2i", 0.417, 0.608, 0.0532], ["H", "2i", 0.4534, 0.3983, 0.2654], ["H", "2i", 0.4374, 0.0286, 0.7804], ["O", "2i", 0.2453, 0.8083, 0.8837], ["O", "2i", 0.3621, 0.1567, 0.0209], ["N", "2i", 0.0593, 0.1828, 0.0551], ["Cl", "2i", 0.451, 0.7651, 0.4781]], "relaxed_in": "r²SCAN+rVV10", "starting_structure": "a measured one from the Crystallography Open Database"}, "ground_state": {"method": "r²SCAN+rVV10", "program": "dft", "energy_above_hull_meV_per_atom": 280, "band_gap_eV": 2.63, "magnetic_order": "none"}, "notes_on_the_results": {"notes": ["With 2% less and more volume (steps of 0.02 in ln V), and the shape and atoms relaxed, the pressure changes by +0.27 and −0.23 GPa, which is a bulk modulus of 12.5 GPa. Each 1% of volume changes a by 0.38%, b by 0.35% and c by 0.31%, and the angles too.", "The r²SCAN+rVV10 gap changes by −9 meV when squeezed and by +10 meV when stretched, so dE/d ln V is 0.48 eV and dE/dP is −37.9 meV per GPa.", "The least direct gap changes by −8 meV when squeezed and by +8 meV when stretched, so its dE/d ln V is 0.42 eV and its dE/dP is −33.5 meV per GPa.", "A slope of under 1 eV in the volume is within the method's error, so even its sign is unsure.", "The remaining notes are on the crystal's structure and ground state.", "Its volume ends 7% smaller than in the measured structure from which it began. The calculation leaves out thermal and zero-point expansion."]}, "run_times": {"this_property": ["r²SCAN+rVV10 relaxation in a fixed cell, 11 runs (54 atoms, 75 k-points): from 35 s (1 step) to 2.2 min (8 steps) on 16 vCPUs (Intel Xeon), summing to 14 min.", "r²SCAN+rVV10 single point with band energies, 3 runs (54 atoms, 18 k-points): from 13 s to 25 s (both of those: bands at 51 k-points) on 16 vCPUs (Intel Xeon), summing to 55 s.", "Together these used 4.0 vCPU-hours."]}}